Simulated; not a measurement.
{"formula": "CrFeRuSi", "space_group": "F-43m", "property": "band gap", "method": {"name": "HSE06, without phonons or spin–orbit coupling", "program": "dft", "known_error": "In our tests HSE06 closed several narrow gaps, of up to 0.3 eV, and an optical one of 0.75 eV. A zero can also be false where the real crystal has a lower symmetry."}, "notes": ["The remaining notes are on the crystal's structure and ground state.", "r²SCAN puts the magnetic metals Cr, Fe and Co too low in energy beside many of their compounds, so one that has been made can seem unstable, most of all where that element is among its competing phases.", "r²SCAN can choose the wrong magnetic order, or give one to a crystal that really has none."], "caution": "Some of these results are doubtful; see the notes after them.", "structure": {"cell": {"a": 5.739}, "sites": [["Cr", "4a", 0, 0, 0], ["Fe", "4c", 0.25, 0.25, 0.25], ["Ru", "4d", 0.75, 0.75, 0.75], ["Si", "4b", 0.5, 0.5, 0.5]], "relaxed_in": "r²SCAN", "starting_structure": "a calculated one from the Open Quantum Materials Database"}, "values": {"band_gap_eV": 0.0}, "ground_state": {"method": "r²SCAN", "program": "dft", "energy_above_hull_meV_per_atom": 99, "band_gap_eV": 0.36, "magnetic_order": "antiferromagnetic"}, "notes_on_the_results": {"notes": ["HSE06's gap comes out well under the semilocal one, so its electrons may have settled in another state.", "HSE06's result is from a start with a U on the d or f orbitals (but none in the result), which ends 15 meV per atom below the usual start, with no atom moved.", "The moments change markedly in HSE06: one on Fe is 2.14 μB, against 0.50 μB in r²SCAN."]}, "run_times": {"this_property": ["HSE06 single point with band energies, 2 runs (8 atoms, 108 k-points, bands at 3 k-points, spin-polarised): 22 to 33 s each on 16 vCPUs.", "HSE06 single point (8 atoms, 108 k-points, spin-polarised): 15 s on 16 vCPUs (AMD EPYC).", "Together these used 19 vCPU-minutes."]}}